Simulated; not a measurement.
{"formula": "BaAl4O7", "space_group": "Pnma", "property": "point defect", "of": {"defect": "K on Ba's site"}, "method": {"name": "DD-RSH-CAM supercell at one k-point, with the atoms held where r²SCAN left them after a search in PBEsol, and corrected for its size", "program": "VASP 6.6.1, with our DFT code for the band gap and the permittivities, and pydefect 0.10.1 for the correction", "known_error": "Four deep acceptors' levels were 0.4 to 1.2 eV deeper than measured."}, "notes": ["Charges from +1 to −1 were calculated, in a supercell of 96 atoms whose images lie 9.8 Å apart. There, at one mean-value k-point, away from Γ, VASP relaxed ten defect structures with PBEsol, and then, with r²SCAN, the best at each charge that the defect held. A relaxation stops, often at its first step in the second functional, once it is predicted to gain under 4 meV more in the first or 8 meV in the second, and that gain is counted. One that runs out of steps may have up to 50 meV left. The size correction (after Kumagai and Oba) uses a static permittivity of 8.6 to 16.8 by axis.", "Only the nearest neighbours are listed, so longer bonds may be left out.", "In our tests on nine oxides of Zn, Cd or main-group metals, DD-RSH-CAM's gap was always wider than the measured one, by 0.7 eV on average. So this gap may be too wide, and levels may lie nearer one edge or both than is given.", "The remaining notes are on the crystal's structure and ground state.", "The gap in r²SCAN is typically 20 to 30% too narrow, by our tests."], "caution": "Some of these results are doubtful; see the notes after them.", "values": {"host_band_gap_eV": 8.36, "stable_charges": [0, -1], "further_charges_may_be_stable": true, "transition_levels": [{"charges": "0/-1", "above_valence_band_eV": 2.46, "below_conduction_band_eV": 5.9}]}, "structure": {"cell": {"a": 10.264, "b": 12.891, "c": 4.898}, "sites": [["Ba", "4c", 0.1664, 0.25, 0.2266], ["Al", "8d", 0.0922, 0.6319, 0.2937], ["Al", "8d", 0.1569, 0.0016, 0.7997], ["O", "4c", 0.3384, 0.25, 0.7082], ["O", "8d", 0.0693, 0.1162, 0.8024], ["O", "8d", 0.1097, 0.6134, 0.6454], ["O", "8d", 0.1899, 0.5312, 0.1453]], "relaxed_in": "r²SCAN", "starting_structure": "a calculated one from the Materials Project"}, "ground_state": {"method": "r²SCAN", "program": "our DFT code", "energy_above_hull_meV_per_atom": 40, "magnetic_order": "none"}, "notes_on_the_results": {"notes": ["VASP then ran DD-RSH-CAM on three of the defect's structures and on the perfect cell, with the atoms held. Those are the states that were stable in r²SCAN or might become so, and the hybrid hasn't tested any other charge. The valence-band top is the perfect cell's highest level, moved by r²SCAN's step from its k-point to the true top, and the gap of 8.4 eV is DD-RSH-CAM's by our DFT code. DD-RSH-CAM's share of exact exchange falls from 100% at short range to 36% at long range, which is the inverse of the crystal's electronic permittivity, and is half way between at 0.4 Å.", "As the Fermi level rises through the gap, the defect's charge goes from 0 to −1. (0/−1) lies 2.46 eV above the valence-band top and 5.90 eV below the conduction-band bottom. No positive state was found to be stable in the gap (but no starting structure put a second hole into the first one's distortion).", "Counting from the valence-band top, the study from r²SCAN's energies, in HSE06's gap of 6.0 eV, has (0/−1) at 1.59 eV. That puts (0/−1) 4.44 eV below HSE06's conduction-band bottom. That study's energy at a charge of 0 isn't plain r²SCAN's, whose self-interaction tends to spread a carrier. The trapped hole's energy is taken from its orbital, as calculated in the same structure without that carrier.", "At a charge of −1, it has 10 O at 2.98 to 3.51 Å, where Ba had 10 O at 2.88 to 3.45 Å. At a charge of 0, with one unpaired electron and 87% of the atoms' spin on one O, it has 10 O at 3.00 to 3.51 Å and 2 Al at 3.55 Å, where Ba had 10 O at 2.88 to 3.45 Å, and lies 0.3 Å off the site.", "At a charge of 0, DD-RSH-CAM leaves a force of 1.0 eV/Å, net of any in the perfect cell, on an atom, so that state might gain up to some tenths of an eV by relaxing. With self-interaction taken out, the study in r²SCAN traps a hole 1.59 eV from the valence-band top, at a charge of 0. Methods can differ by half an eV or more on such a carrier, even on one structure.", "At a charge of +1 at least one starting structure didn't settle, or rearranged the whole cell, and is left out.", "The remaining notes are on the crystal's structure and ground state.", "The crystal's relaxation began in space group Pmc2_1 with 48 atoms in the primitive cell, and ended within 0.03 Å of the higher symmetry of space group Pnma.", "Another structure of this formula, one built by analogy with a form of SrAl₄O₇, in space group C2/c, lies 24 meV per atom below the crystal."]}, "run_times": {"this_property": ["Our DFT code, r²SCAN DFPT permittivity and Born charges with their ground state (48 atoms, 16 k-points, further k-points of its own for the field's response): 36 s on 16 vCPUs (AMD EPYC).", "Our DFT code, RPA@r²SCAN dielectric matrix at one q-point with its ground state (48 atoms, 2 k-points, 2,704 empty bands, 100 eV screening cutoff): 3.2 min on 16 vCPUs (AMD EPYC).", "Our DFT code, DD-RSH-CAM single point (48 atoms, 8 k-points): 2.0 min on 32 vCPUs (AMD EPYC).", "Our DFT code, DD-RSH-CAM's screened stand-in single point with band energies (48 atoms, 8 k-points, bands at 1 k-point): 2.4 min on 32 vCPUs (AMD EPYC).", "Our DFT code, r²SCAN single point (48 atoms, 16 k-points): 42 s on 4 vCPUs (Intel Xeon).", "Our DFT code, r²SCAN single point (48 atoms, 72 k-points): 41 s on 16 vCPUs (Intel Xeon).", "Our DFT code, HSE06 single point with band energies (48 atoms, 8 k-points, bands at 1 k-point): 91 s on 32 vCPUs (AMD EPYC).", "Our DFT code, r²SCAN single point with band energies (48 atoms, 32 k-points, bands at 4 k-points): 15 s on 16 vCPUs (AMD EPYC).", "Our DFT code, r²SCAN DFPT Γ-point phonons, permittivity and Born charges with their ground state (48 atoms, 16 k-points, further k-points of its own for the field's response): 4.8 min on 16 vCPUs (Intel Xeon).", "pydefect, finite-size charge corrections, 19 runs: 2 to 4 s each on 4 vCPUs, summing to 47 s.", "Its runs, timed or not, include those on the perfect crystal, and the semilocal search for the defect's structures."]}}